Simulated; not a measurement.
{"material": "amorphous Fe₅₉Zr₁₇Si₁₅Ta₉", "nominal_atomic_percent": {"Fe": 59.0, "Si": 15.0, "Ta": 9.0, "Zr": 17.0}, "how_its_cells_were_made": "The learned potential PET-OMat-S 1.0 cooled 4 melts of about 100 atoms (starting temperature 2000 to 2300 K) at 22 to 26 K/ps, with its pressure corrected to DFT's, to 45% of their starting temperature, and then to 300 K in a few ps. VASP, in r²SCAN at one k-point, with collinear spin from a ferromagnetic start, then relaxed each glass's atoms and volume at 0 K. So fast a quench leaves more disorder than a real glass has, and the composition may really crystallise or unmix.", "cell": "Number 2 of 4. One cell's values scatter about the glass's.", "atoms_in_the_cell": {"Fe": 60, "Si": 15, "Ta": 10, "Zr": 17}, "structure": {"method": "A learned potential's quench, relaxed in r²SCAN by VASP.", "cubic_cell_side_angstrom": 11.301, "positions_angstrom": {"Fe": [[9.05, 2.44, 5.76], [10.53, 6.67, 10.93], [5.01, 9.03, 8.27], [1.0, 8.58, 6.0], [0.03, 3.5, 4.42], [11.19, 2.38, 6.85], [3.29, 9.66, 0.53], [0.43, 10.29, 2.63], [3.38, 10.64, 2.81], [2.74, 6.33, 2.8], [7.32, 6.67, 2.78], [6.29, 6.23, 4.97], [10.53, 9.55, 4.69], [3.33, 4.83, 10.19], [9.17, 11.27, 2.82], [8.04, 2.09, 3.69], [2.82, 8.95, 9.53], [9.59, 9.5, 6.95], [5.86, 2.15, 8.67], [4.1, 1.52, 6.92], [2.1, 1.59, 5.54], [2.5, 4.14, 3.94], [8.11, 10.66, 0.66], [10.07, 5.31, 2.15], [10.97, 1.6, 9.24], [2.97, 7.85, 7.34], [5.35, 6.77, 7.15], [10.01, 2.76, 2.59], [2.77, 8.75, 4.4], [10.5, 4.69, 6.56], [9.12, 8.65, 10.9], [9.44, 0.64, 7.58], [6.76, 7.44, 9.37], [5.9, 2.87, 1.68], [7.23, 3.79, 6.37], [1.03, 6.34, 7.09], [4.3, 6.89, 9.33], [1.32, 10.97, 9.59], [8.26, 5.58, 9.82], [7.09, 8.38, 0.74], [1.63, 6.71, 9.38], [7.2, 8.56, 7.11], [10.14, 7.27, 6.44], [3.61, 3.15, 8.56], [6.13, 1.73, 5.34], [6.34, 1.12, 11.17], [10.05, 10.46, 9.43], [4.09, 1.13, 1.16], [3.24, 5.46, 7.83], [1.08, 5.16, 11.24], [10.38, 5.95, 8.67], [7.26, 3.41, 10.72], [5.58, 10.33, 0.75], [4.86, 5.26, 3.21], [7.89, 4.24, 1.92], [8.55, 1.35, 10.04], [4.31, 2.36, 3.7], [0.43, 8.65, 8.35], [5.7, 11.02, 7.02], [7.32, 9.17, 3.03]], "Si": [[4.79, 2.93, 10.72], [5.07, 8.51, 10.76], [0.73, 4.02, 2.06], [8.29, 7.89, 4.93], [8.17, 1.85, 1.25], [0.6, 6.69, 1.61], [4.16, 0.21, 4.93], [6.46, 3.79, 3.93], [1.52, 10.72, 4.77], [1.88, 0.02, 0.73], [9.09, 8.01, 8.71], [7.41, 1.44, 7.26], [1.92, 1.6, 8.1], [8.47, 6.35, 0.72], [2.03, 8.55, 2.23]], "Ta": [[8.94, 3.4, 8.37], [5.85, 4.74, 8.84], [2.95, 7.0, 0.26], [1.81, 4.0, 6.27], [0.82, 4.14, 8.85], [10.68, 0.95, 4.63], [7.96, 6.06, 7.23], [0.33, 11.06, 7.13], [3.0, 10.38, 7.1], [3.42, 6.48, 5.22]], "Zr": [[4.73, 3.99, 6.03], [1.69, 1.61, 2.86], [3.4, 3.98, 1.5], [7.23, 10.36, 9.33], [8.01, 10.82, 5.31], [5.31, 8.95, 5.29], [6.15, 0.28, 2.86], [9.74, 8.34, 2.27], [1.82, 2.39, 10.87], [4.11, 0.24, 9.72], [8.89, 5.04, 4.44], [0.48, 6.33, 4.36], [5.79, 5.72, 0.38], [0.55, 8.96, 11.2], [4.83, 8.08, 2.39], [10.55, 0.55, 0.54], [10.0, 3.75, 11.18]]}}, "density": {"method": "The volume that VASP's r²SCAN gave after the learned potential's quench.", "known_error": "Against 31 measured amorphous metals it was 3% high on average, and its root-mean-square error in a change was 9%.", "g_per_cm3": 8.21}}